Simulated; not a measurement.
{"formula": "CaMoNiP2", "space_group": "I-4m2", "property": "plasma frequency and Fermi velocity", "method": {"name": "r²SCAN", "program": "The DFT code and BoltzTraP2 26.3.1", "known_error": "In our tests on 28 metals, its plasma frequencies missed the measured ones by 13% in the median and were mostly too high, most of all in the magnets Fe and FeSn, at 1.7 and 2.6 times the measured."}, "notes": ["BoltzTraP2 interpolated the bands from 210 irreducible k-points. The sums over the Fermi surface are at 300 K, without spin–orbit coupling. The plasma frequency is Drude's, unscreened. All electrons are taken to have one mean free path λ, which isn't calculated. Correlations that make electrons heavier are left out."], "structure": {"cell": {"a": 3.895, "c": 11.327}, "sites": [["Ca", "2a", 0, 0, 0], ["Mo", "2c", 0, 0.5, 0.25], ["Ni", "2d", 0, 0.5, 0.75], ["P", "4e", 0, 0, 0.3619]], "relaxed_in": "r²SCAN", "starting_structure": "a calculated one from the Alexandria database"}, "values": {"plasma_frequency_eV": 3.32, "rms_fermi_velocity_1e5_m_per_s": 4.16, "resistivity_times_mean_free_path_1e-16_ohm_m2": 18.8, "lowest_plasma_frequency_eV": 2.99, "highest_plasma_frequency_eV": 3.48, "resistivity_times_mean_free_path_along_best_axis_1e-16_ohm_m2": 17.6, "resistivity_times_mean_free_path_along_worst_axis_1e-16_ohm_m2": 21.6}, "ground_state": {"method": "r²SCAN", "program": "dft", "energy_above_hull_meV_per_atom": 88, "magnetic_order": "none"}, "notes_on_the_results": {"notes": ["The plasma frequency is 3.48 eV in the ab plane and 2.99 along c, with a root mean square of 3.32. On their own k-mesh, these sums have 0.42 states per eV and atom at the Fermi level.", "The resistivity times λ is 17.6 × 10⁻¹⁶ Ω m² in the ab plane and 21.6 along c, with a harmonic mean of 18.8."]}, "run_times": {"this_property": ["r²SCAN single point with band energies, 3 runs (5 atoms, 512 k-points): from 14 s (bands at 87 k-points) to 37 s (bands at 320 k-points) on 4 vCPUs (Intel Xeon), summing to 72 s.", "BoltzTraP2, band interpolation and Boltzmann transport, 2 runs (5 atoms, 3 bands): 3 s (87 irreducible k-points) and 3 s (210 irreducible k-points) on 4 vCPUs (AMD EPYC).", "Together these used 5.2 vCPU-minutes."]}}